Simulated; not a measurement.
{"formula": "LaIrGa2", "space_group": "P2_1/m", "property": "Mössbauer parameters", "of": {"nucleus": "193Ir"}, "method": {"name": "r²SCAN", "program": "dft", "known_error": "These runs use's own PAW data, which differ from the ground state's."}, "notes": ["Spin–orbit coupling is left out, which can move the gradients at and beside Ir. In our tests it moved some heavy elements' by next to nothing, and Bi's in Bi₂Se₃ by over half."], "structure": {"cell": {"a": 4.265, "b": 7.115, "c": 5.647, "beta": 108.66}, "sites": [["La", "2e", 0.0603, 0.25, 0.1326], ["Ir", "2e", 0.8106, 0.25, 0.5803], ["Ga", "4f", 0.3569, 0.0567, 0.6852]], "relaxed_in": "r²SCAN", "starting_structure": "a calculated one from the Alexandria database"}, "values": {"sites": {"Ir": {"isomer_shift_mm_per_s": 0.7, "quadrupole_splitting_mm_per_s": 3.57, "Vzz_1e21_V_per_m2": 21.9, "asymmetry": 0.6, "Vzz_axis": "at 66° to its shortest bond (to Ga)"}}}, "ground_state": {"method": "r²SCAN", "program": "dft", "energy_above_hull_meV_per_atom": 44, "magnetic_order": "none"}, "notes_on_the_results": {"notes": ["The parameters are for atoms at rest. Velocities are for the γ ray of 73 keV. The splitting has the sign of eQVzz, for the ground level's tabulated quadrupole moment Q of +751 mb (Stone, IAEA, INDC(NDS)-0833, 2021).", "By Löwdin's projections in the DFT code, Ir's d orbitals hold 8.09 electrons, and dxy + dx²−y² − (dxz + dyz)/2 − dz² is −0.03, with z along the axis of Vzz. These counts move charge from anions to cations, so they compare only between sites with like neighbours, and to about 0.03 electron. A positive imbalance makes Vzz more positive, but uneven p orbitals, which aren't counted, often outweigh it.", "The isomer shift is against Ir metal, from the density at the nucleus by a straight line that is fitted to the measured shifts of 7 sites. So few sites make the known error itself unsure, and five of them are complex ions, which we calculated in salts of our own choice."]}, "run_times": {"this_property": ["r²SCAN single point with electric field gradients (8 atoms, 2,400 k-points): 32 s on 16 vCPUs (Intel Xeon).", "r²SCAN single point with electric field gradients on a coarser k-mesh as a check (8 atoms, 1,152 k-points): 59 s on 4 vCPUs (Intel Xeon).", "r²SCAN single point (8 atoms, 540 k-points): 16 s on 16 vCPUs (AMD EPYC).", "Together these used 17 vCPU-minutes."]}}